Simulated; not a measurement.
{"formula": "Ag2CuPSe4", "space_group": "I-4", "property": "lattice thermal conductivity", "of": {"temperature_K": 300}, "method": {"name": "harmonic phonons by finite displacements in r²SCAN", "program": "Our DFT code for the forces and phonopy 4.13 for the interpolation, with our own scripts for the force constants and sums", "known_error": "In our tests of r²SCAN, 11 of 136 crystals with a measured structure had an imaginary mode, and in 7 crystals whose lowest mode was at 20i to 73i cm⁻¹, VASP's lay within 9 cm⁻¹ of it."}, "notes": ["The remaining notes are on the crystal's structure and ground state.", "r²SCAN puts Cu's and Ag's filled d levels too high, so such a compound's gap is typically 0.6 to 1.1 eV too narrow, and can close."], "caution": "Some of these results are doubtful; see the notes after them.", "structure": {"cell": {"a": 5.94, "c": 10.575}, "sites": [["Ag", "2a", 0, 0, 0], ["Ag", "2c", 0, 0.5, 0.25], ["Cu", "2b", 0, 0, 0.5], ["P", "2d", 0, 0.5, 0.75], ["Se", "8g", 0.202, 0.2648, 0.6273]], "relaxed_in": "r²SCAN", "starting_structure": "a calculated one from the Alexandria database"}, "values": {"conductivity_W_per_m_K": null}, "ground_state": {"method": "r²SCAN", "program": "our DFT code", "energy_above_hull_meV_per_atom": 13, "magnetic_order": "none"}, "notes_on_the_results": {"notes": ["No conductivity was calculated, since the Boltzmann equation needs every phonon to be real.", "There are imaginary modes at 1 of the 4 wavevectors that were calculated. The lowest calculated mode is 12i cm⁻¹ at Γ. It has 59% of its kinetic energy on Ag and 33% on Se, and moves the atoms mostly perpendicular to c. Ag moves furthest. So the crystal would probably distort at 0 K, unless zero-point motion prevents it. Heat can make such a structure stable, which harmonic phonons can't show."]}, "run_times": {"this_property": ["Our DFT code, r²SCAN single point (8 atoms, 288 k-points): 36 s on 4 vCPUs (AMD EPYC).", "Our DFT code, r²SCAN single point, 58 runs: from 18 s (8 atoms, 288 k-points) to 1.7 min (16 atoms, 144 k-points) on 16 vCPUs, summing to 37 min.", "Our DFT code, r²SCAN DFPT permittivity and Born charges with their ground state (8 atoms, 200 k-points, further k-points of its own for the field's response): 64 s on 16 vCPUs (AMD EPYC).", "phonopy, phonon spectrum and thermal properties from given force constants (8 atoms): 2 s on 4 vCPUs (AMD EPYC).", "phonopy, phonon density of states from given force constants (8 atoms): 2 s on 4 vCPUs (AMD EPYC).", "Together these used 10 vCPU-hours."]}}